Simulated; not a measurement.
{"formula": "Ag6ThF12", "space_group": "R-3", "property": "magnetic ground state among collinear orders", "method": {"name": "r²SCAN", "program": "dft", "known_error": "On oxides and halides that come out as metals without a U in our tests, it told rightly whether a magnet has a net moment or is an antiferromagnet in 25 of 44, and gave moments to 32 of 38 that have no magnetic order. Its competing phases and elements may have used any of our builds. Put on one zero, their energies agreed within 0.13 meV per atom in nine of ten, but about one magnetic run in fifty ended in another state."}, "notes": ["The moments are spins alone, and a site's is that within a sphere whose radius is about 0.4 of its atom's shortest bond.", "A label such as F1 counts that element's sites, in the structure's order.", "The values with spin–orbit coupling rest on a further run, with no atom moved and the spins started along c. All the others leave it out.", "Without a U, r²SCAN can turn an insulating oxide or halide with moments into a metal.", "r²SCAN can give a metal moments that are too large, or that the real one lacks, and can choose the wrong order."], "caution": "Some of these results are doubtful; see the notes after them.", "structure": {"cell": {"a": 10.424, "c": 9.749}, "sites": [["Ag", "18f", 0.0256, 0.2434, 0.6363], ["Th", "3a", 0, 0, 0], ["F", "18f", 0.0078, 0.2209, 0.3906], ["F", "18f", 0.0275, 0.1894, 0.8718]], "relaxed_in": "r²SCAN", "starting_structure": "a calculated one from the Alexandria database"}, "values": {"magnetic_order": "ferromagnetic", "kind_of_order_is_decided_in_this_method": false, "net_moment_μB_per_formula_unit": 2.0, "magnetisation_T": 0.076, "site_moments_μB": {"Ag": 0.22, "F1": 0.09}, "spin_polarisation_at_fermi_level_percent": -100, "whole_band_gap_of_the_insulating_spin_eV": 2.32, "with_spin_orbit": {"sizes_of_spin_moments_μB": {"Ag": 0.21}, "net_spin_moment_μB_per_formula_unit": 1.94}, "without_it_on_the_same_k_points": {"sizes_of_spin_moments_μB": {"Ag": 0.22}, "net_spin_moment_μB_per_formula_unit": 2.0}, "list_of_orders": [{"order": "parallel spins", "energy_meV_per_magnetic_atom": 0}, {"order": "spins opposed in none of the Ag–Ag pairs at 3.54 Å and all at 3.59 Å", "energy_meV_per_magnetic_atom": 3.6}, {"order": "spins opposed in all of the Ag–Ag pairs at 3.54 Å and 1/3 at 3.59 Å", "energy_meV_per_magnetic_atom": 5.8}, {"order": "spins opposed in 2/3 of the Ag–Ag pairs at 3.54 Å and 1/3 at 3.59 Å (0.2 μB on only 2/3 of the Ag)", "energy_meV_per_magnetic_atom": 8.2}]}, "ground_state": {"method": "r²SCAN", "program": "dft", "energy_above_hull_meV_per_atom": 80}, "notes_on_the_results": {"notes": ["By their coarse meshes of k-points, the list's energies can be several meV off.", "The polarisation is averaged over about 0.1 eV, and is negative since it favours the minority spin.", "The magnetic order is undecided, since the lowest states are too close to rank with confidence. One of them has opposed spins and no net moment, and the values are for another.", "This is the lowest state found from 11 collinear starts. The list's distances and energies, per Ag, are from rougher runs with fewer k-points, on the structure relaxed from parallel spins. With the full k-points, and relaxed only where that promised a gain, the best other state lies 3.6 meV per Ag higher. The list leaves out the state without moments, which lies at +21.", "The ground state's Fermi level lies about 0.3 eV below a gap of about 1.7 eV, with 2 holes between them for every 19 atoms. It is a half-metal, with its gap in the majority spin."]}}